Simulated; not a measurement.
{"property": "binding of a point defect to a dislocation", "host": "GaN", "host_structure": "wurtzite", "dislocation": "threading edge (a-type) dislocation", "burgers_vector": "1/3⟨11-20⟩, 3.18 Å long", "line": "[0001]", "glide_plane": "{1-100}", "form": "5/7 ring (rings as seen along the line)", "defect": "Cd in place of Ga", "series": ["Substitutes for Ga, and its vacancy, at the threading edge (a-type) dislocation (5/7 ring) in GaN, by defect", "Cd in place of Ga at the dislocations of GaN, by dislocation"], "definition": "The defect's energy in the perfect crystal less that at its best place found at the core, each over the same cell without it, so that a positive value means attraction. The defect is defined by the atoms added and removed, and may take any shape. The main value has the Fermi level 51% of the way up each method's own gap, which is about as near to the middle as the clean cores stay neutral in HSE06, and on each side the charge that HSE06 makes stable there, among those found. The cores' own bands keep their filling.", "cell": "A periodic cell of 680 atoms, 10.4 Å long along the line, has two straight dislocations of opposite sign. Each lies 17 Å from the nearest other, and the cell was strained to cancel its mean stress, except along the line. One dislocation takes the defect.", "method": "Plane-wave PAW DFT in our DFT code, at 0 K, with no vibrations or spin–orbit coupling. Every run has a cutoff of 330 eV (the middle of its fade, and below the program's default for many elements) and Gaussian smearing of 0.01 eV. r²SCAN relaxed the structures, at its own lattice. The values in HSE06 and a dielectric-dependent r²SCAN hybrid (18.4% exact exchange, which is 1/ε∞ in r²SCAN) are single points on those. Each supercell's energy follows our DFT code's search for lower electronic states, magnetic ones included. The reference is a perfect supercell of 672 atoms with the same length along the line. Forces are under 0.02 eV/Å, at the k-point (¼, ¼, ¼). Charged cells have Kumagai and Oba's correction, with r²SCAN's static permittivity (a mean of 9.9), and the two cells are aligned by the potential at the atoms farthest from the cores. A charge counts only where our own test finds its carriers bound to the defect, and not spread through the cell or along a core. A carrier that only a hybrid's own relaxation would trap is missed.", "search": "At the core the learned potential PET-MAD made 62 relaxations, from unlike sites and from random leaps. At each charge of the main search another learned potential relaxed 41 starts. DFT relaxed 17 structures: the lowest of those and some sites picked for their strain or bonding, and at other charges its own lowest and some with a bond opened. The perfect crystal was searched likewise, with 6 in DFT.", "known_errors": "This kind of calculation missed its small check against measurements. In Si, r²SCAN binds neutral O 44% and neutral B 90% more strongly than measured, and neutral Au 53% more weakly, though measurements average over sites. A weaker check of sites, mostly against images of nitride alloys, passed with 9 of 10: in eight cases in GaN, AlN and diamond (four from one experiment) r²SCAN puts the solute on the observed side of the core, as its size alone would, and in GaN it picks the dislocation that gathers more Al, but not the one that gathers more Mg. Binding energies in other hosts, and the charge levels, are unchecked. In 15 repeats, a cell with 1.8 times the atoms changed r²SCAN's binding by 0.025 eV (3%) on average, and by up to 0.08 eV (20%) for a charged dopant in GaAs. In 5, a longer line changed it by 0.016 eV (1%) on average. In 29 random cases, two searches from different seeds, one twice as wide and neither with exchanges of atoms, gave main values within 0.05 eV in 25. For a vacancy and an interstitial in SiC they differed by 0.6 and 0.7 eV (19 and 66%). In 6 cases the energy at some charge differed by over 0.1 eV, so the other charges and the levels are less sure. On 67 bindings in 14 semiconductors, r²SCAN in VASP differed by 0.024 eV (2%) on average, and at most by 0.18 eV (43%), for Cu in InP. That leaves out five in which VASP ended in another spin state, and those in which it gave no value. In 58 tests of r²SCAN, PBEsol and RPBE on small cells, these settings gave forces within 0.5% of those at 600 eV with the default cores.", "charge": {"at_the_core": 0, "in_the_perfect_crystal": -1}, "binding_energy_eV": {"r²SCAN": 1.47, "HSE06": 1.57, "dielectric-dependent r²SCAN hybrid": 1.62}, "agreement": "All find attraction. They span 0.15 eV, or 10% of their mean size.", "by_charge": {"+3": {"r²SCAN at the core": "changes the other dislocation's bonds, probably by passing carriers to it", "r²SCAN in the perfect crystal": "leaves holes in a band"}, "+1": {"r²SCAN at the core": "4 N + 1 Ga at 2.18–2.61 Å, 0.0 μB, but not stable while the clean core is neutral, so the core itself may hold these carriers", "r²SCAN in the perfect crystal": "4 N at 2.16–2.18 Å, 2.0 μB"}, "0": {"r²SCAN at the core": "4 N at 2.26–2.28 Å, 1.0 μB", "r²SCAN in the perfect crystal": "4 N at 2.16–2.20 Å, 1.0 μB", "binding_eV": {"r²SCAN": 2.47, "HSE06": 2.8}}, "−1": {"r²SCAN at the core": "4 N at 2.25–2.28 Å, 0.0 μB", "r²SCAN in the perfect crystal": "4 N at 2.18 Å, 0.0 μB", "binding_eV": {"r²SCAN": 1.4, "HSE06": 1.4}}}, "charge_levels": {"about": "Transitions between the charges that count, in eV above the perfect crystal's valence edge, so with no shallow, hydrogen-like ones. HSE06 has only the charges that r²SCAN makes stable in or near its gap, at the core or in the crystal. The core's are given only within the window in which the clean core stays neutral, as judged by the clean array's bands and by opening a bond to trap two carriers, with like trials of one.", "r²SCAN": {"crystal's_gap": 2.37, "in_the_perfect_crystal": {"0/−1": 0.22}, "window": [1.14, 1.99], "at_the_core": {"0/−1": 1.28}, "binding_eV_with_the_Fermi_level_at_the_window's_ends": [1.54, 1.4]}, "HSE06": {"crystal's_gap": 3.21, "in_the_perfect_crystal": {"0/−1": 0.4}, "window": [1.6, 2.8], "at_the_core": {"0/−1": 1.81}, "binding_eV_with_the_Fermi_level_at_the_window's_ends": [1.61, 1.4]}}, "by_place": {"about": "r²SCAN's binding at each unlike place that it relaxed, with the charge −1 there and in the perfect crystal.", "columns": ["x from the core's middle (Å)", "y", "the clean site's volume (% over the crystal's)", "nearest atoms", "binding (eV)"], "rows": [[0.1, 3.6, 14.3, "4 N at 2.25–2.28 Å", 1.4], [-1.7, 3.0, 10.7, "4 N at 2.22–2.28 Å", 1.22], [-2.1, 1.2, 4.9, "4 N at 2.19–2.26 Å", 0.7], [-1.0, 0.0, 12.8, "3 N + 1 Ga at 2.15–2.56 Å", 0.17], [-13.5, 0.7, 0.1, "4 N at 2.18 Å", -0.05, "between the dislocations"], [-1.1, 0.1, 12.8, "3 N + 1 Ga at 2.11–2.38 Å", -0.59], [0.1, -4.7, -6.9, "4 N at 2.11–2.15 Å", -0.99]]}, "structures_in_r²SCAN": {"about": "Of the main states. Atoms are given in Å from the guest, with z along the line, and at the core y normal to {1-100}. The crystal's nearest neighbours are 1.95 Å apart. A Löwdin charge depends on its basis, and suits only a comparison of the two places.", "clean_core": {"period_ang": 5.18, "in_5.18_ang_of_line": {"rings_of_3_4_5_or_7_atoms": {"4": 1, "5": 2, "7": 2}, "atoms_without_their_four_usual_neighbours": {"Ga bonded to 1 Ga and 3 N": 2, "N bonded to 3 Ga and 1 N": 2}}, "shortest_and_longest_bonds_ang": {"Ga–N": [1.87, 2.1], "Ga–Ga": [2.23, 2.23], "N–N": [1.57, 1.57]}, "least_and_greatest_bond_angle_deg": [81, 135]}, "at_the_core": {"ang_from_the_core's_middle": 3.7, "side": "away from the extra half-plane (stretched)", "clean_site's_Voronoi_volume_percent_over_the_crystal's": 14.3, "clean_site's_neighbours": {"N": 4}, "electron's_potential_energy_at_the_clean_site_over_the_far_atoms'_eV": -0.39, "nearest_atoms": "4 N at 2.26–2.28 Å", "ang_off_its_site": 0.11, "host_atoms_that_moved_over_0.3_bonds": 0, "Lowdin_charge_e": 1.5, "moment_added_to_the_cell_muB": 1.0, "atoms": ["Cd 0.00 0.00 0.00", "N 0.00 0.01 2.26", "N 0.00 2.17 -0.63", "N -2.06 -0.74 -0.64", "N 2.07 -0.71 -0.64", "N 0.00 0.04 -3.14", "Ga 0.00 1.98 -2.55", "Ga -1.93 -0.69 -2.56", "Ga 1.94 -0.67 -2.56", "Ga 0.00 1.94 2.66", "Ga -1.85 -0.66 2.67", "Ga 1.86 -0.65 2.67", "Ga 2.24 -2.47 0.04", "Ga -2.24 -2.50 0.04", "Ga -1.67 2.91 0.03", "Ga 1.68 2.92 0.03"]}, "in_the_perfect_crystal": {"nearest_atoms": "4 N at 2.18 Å", "ang_off_its_site": 0.01, "host_atoms_that_moved_over_0.3_bonds": 0, "Lowdin_charge_e": 1.54, "moment_added_to_the_cell_muB": 0.0, "charge_correction_eV": 0.06, "atoms": ["Cd 0.00 0.00 0.00", "N 0.00 0.00 2.18", "N 1.79 -1.03 -0.72", "N 0.00 2.06 -0.72", "N -1.79 -1.03 -0.72", "Ga 0.00 1.86 -2.61", "Ga -1.61 -0.93 -2.61", "Ga 1.61 -0.93 -2.61", "Ga 1.60 -0.92 2.62", "Ga 0.00 1.84 2.62", "Ga -1.60 -0.92 2.62", "Ga 1.59 2.79 -0.01", "Ga -1.59 2.79 -0.01", "Ga -3.21 -0.02 -0.01", "Ga 3.21 -0.02 -0.01", "Ga 1.62 -2.77 -0.01", "Ga -1.62 -2.78 -0.01", "N 0.00 0.00 -3.22"]}}, "run_times": ["r²SCAN relaxation of the host alone in the dipole's cell, with a search for lower electronic states, in our DFT code (680 atoms): 716 s on 32 vCPUs (AMD EPYC).", "a search of a defect's sites and shapes, with the learned potential PET-MAD, 2 runs (672 to 680 atoms): 169 to 274 s each on 16 vCPUs (AMD EPYC).", "r²SCAN relaxation of the defect in the dipole's cell, with a search for lower electronic states, in our DFT code, 17 runs (680 atoms): 39 to 568 s each on one H100.", "relaxations with a learned potential, and not DFT, 8 runs (672 to 680 atoms): 6 to 23 s each on one shared H100.", "r²SCAN relaxation of the host after the guest has left, in the dipole's cell, with a search for lower electronic states, in our DFT code (680 atoms): 87 s on one H100.", "HSE06 single point of the defect in the dipole's cell, with a search for lower electronic states, in our DFT code, 3 runs (680 atoms): 87 to 107 s each on one H100.", "HSE06 single point of the host alone in the dipole's cell, with a search for lower electronic states, in our DFT code (680 atoms): 82 s on one H200.", "r²SCAN relaxation of carriers that the clean core traps, in the dipole's cell, with a search for lower electronic states, in our DFT code, 8 runs (680 atoms): 849 to 7,930 s each on 32 vCPUs (AMD EPYC, Intel Xeon).", "HSE06 single point of carriers that the clean core traps, in the dipole's cell, with a search for lower electronic states, in our DFT code (680 atoms): 81 s on one H200.", "HSE06 single point of carriers that the clean core traps, in the dipole's cell, with a search for lower electronic states, in our DFT code, which lacked memory, which ended unfinished, 2 runs: 1,115 to 1,373 s each on 60 vCPUs (Intel Xeon).", "HSE06 single point of carriers that the clean core traps, in the dipole's cell, with a search for lower electronic states, in our DFT code (680 atoms): 106 s on one H100.", "HSE06 single point of carriers that the clean core traps, in the dipole's cell, with a search for lower electronic states, in our DFT code (680 atoms): 3,462 s on 32 vCPUs (Intel Xeon).", "dielectric-dependent r²SCAN hybrid single point of the defect in the dipole's cell, with a search for lower electronic states, in our DFT code (680 atoms): 136 s on one H100.", "dielectric-dependent r²SCAN hybrid single point of the host alone in the dipole's cell, with a search for lower electronic states, in our DFT code (680 atoms): 101 s on one H200.", "r²SCAN relaxation of the host alone in the perfect supercell, with a search for lower electronic states, in our DFT code (672 atoms): 531 s on 32 vCPUs (AMD EPYC).", "r²SCAN relaxation of the defect in the perfect supercell, with a search for lower electronic states, in our DFT code, 6 runs (672 atoms): 38 to 308 s each on one H100.", "HSE06 single point of the defect in the perfect supercell, with a search for lower electronic states, in our DFT code, 3 runs (672 atoms): 82 to 121 s each on one H100.", "HSE06 single point of the host alone in the perfect supercell, with a search for lower electronic states, in our DFT code (672 atoms): 81 s on one H100.", "dielectric-dependent r²SCAN hybrid single point of the defect in the perfect supercell, with a search for lower electronic states, in our DFT code (672 atoms): 106 s on one H100.", "dielectric-dependent r²SCAN hybrid single point of the host alone in the perfect supercell, with a search for lower electronic states, in our DFT code (672 atoms): 99 s on one H200."]}